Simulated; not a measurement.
{"formula": "Ca3AuN", "space_group": "Pnma", "property": "plasma frequency and Fermi velocity", "method": {"name": "r²SCAN", "program": "The DFT code and BoltzTraP2 26.3.1", "known_error": "In our tests on 28 metals, its plasma frequencies missed the measured ones by 13% in the median and were mostly too high, most of all in the magnets Fe and FeSn, at 1.7 and 2.6 times the measured."}, "notes": ["BoltzTraP2 interpolated the bands from 10920 irreducible k-points. The sums over the Fermi surface are at 300 K, without spin–orbit coupling. The plasma frequency is Drude's, unscreened. All electrons are taken to have one mean free path λ, which isn't calculated. Correlations that make electrons heavier are left out."], "structure": {"cell": {"a": 6.793, "b": 9.611, "c": 6.797}, "sites": [["Ca", "4c", 0.0017, 0.25, 0.033], ["Ca", "8d", 0.235, 0.0168, 0.735], ["Au", "4c", 0.4926, 0.25, 0.9982], ["N", "4a", 0, 0, 0]], "relaxed_in": "r²SCAN", "starting_structure": "a calculated one from the Alexandria database"}, "values": {"plasma_frequency_eV": 3.08, "rms_fermi_velocity_1e5_m_per_s": 3.96, "resistivity_times_mean_free_path_1e-16_ohm_m2": 22.7, "lowest_plasma_frequency_eV": 2.93, "highest_plasma_frequency_eV": 3.16, "resistivity_times_mean_free_path_along_best_axis_1e-16_ohm_m2": 22.1, "resistivity_times_mean_free_path_along_worst_axis_1e-16_ohm_m2": 23.6}, "ground_state": {"method": "r²SCAN", "program": "dft", "energy_above_hull_meV_per_atom": 30, "magnetic_order": "none"}, "notes_on_the_results": {"notes": ["The plasma frequency is 3.16 eV along a, 3.13 along c and 2.93 along b, with a root mean square of 3.08. On their own k-mesh, these sums have 0.51 states per eV and atom at the Fermi level.", "The resistivity times λ is 22.1 × 10⁻¹⁶ Ω m² along a, 22.4 along c and 23.6 along b, with a harmonic mean of 22.7.", "The remaining notes are on the crystal's structure and ground state.", "Spin–orbit coupling takes the ground state's density of states at the Fermi level from 0.53 to 0.39 per eV per atom."]}, "run_times": {"this_property": ["r²SCAN single point with band energies, 48 runs (20 atoms, 96 k-points): from 19 s (bands at 435 k-points) to 2.1 min (bands at 455 k-points) on 16 vCPUs, summing to 44 min.", "BoltzTraP2, band interpolation and Boltzmann transport, 5 runs (20 atoms, 8 bands): from 2 s (45 irreducible k-points) to 15 s (1,500 irreducible k-points) on 4 vCPUs (AMD EPYC), summing to 27 s.", "BoltzTraP2, band interpolation and Boltzmann transport, 2 runs (20 atoms, 8 bands): 79 s (3,920 irreducible k-points) and 6.7 min (10,920 irreducible k-points) on 32 vCPUs (AMD EPYC).", "Together these used 16 vCPU-hours."]}}